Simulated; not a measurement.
{"formula": "TlCaHfF7", "space_group": "Cmcm", "property": "orbital make-up of the electronic states", "method": {"name": "r²SCAN, with Löwdin's projections of the states", "program": "our DFT code", "known_error": "In our tests on 61 crystals, our DFT code and VASP agreed within 0.05 eV on a centre and 1 point on a share nine times in ten, but another choice of orbitals often changes a share by 10 to 60% of itself, and typically moves a centre by 0.1 eV, or by 0.3 for an early metal's d and 0.7 for a metal's p."}, "notes": ["Our DFT code projects the states on free atoms' orbitals, made orthogonal by Löwdin's method, and our own script averages over energy, so counts and shares are approximate.", "A shell's centre is the mean energy of the middle 80% of its filled states, over all its element's atoms, and its marks are the means around their 10% and 90% points. Its count includes its share of the bonds, so a formally empty shell has one too.", "What a shell has below the lowest energy that is counted, as in the 2s bands of N, O and F, is left out, so its count can be short.", "Energies are from the valence-band top, and states are counted down to −12 eV, or −17 for Tl 6s. A shell may have gaps between its marks, so its centre is a mean and needn't be a level. Weight in a distant band can pull a mark far out, and the centre too.", "The shares of the highest filled and the lowest empty state are means over any states that are degenerate with them. Those within 0.3 eV can differ, since a flatter band nearby can outweigh that state.", "The rest of the states lies in shells that aren't named, such as most elements' outer s, or in no orbital, as between the atoms. Most metals' empty p shells aren't projected on, so their neighbours' counts and shares take in part of that weight.", "The empty d shell of Ca is projected on for the shares, and not for the counts.", "The d shell of Ca is wide enough to take in part of the neighbours' states, so its weight in the filled states can be too high.", "These states are calculated without spin–orbit coupling, which would split Hf 5d and Tl 6p.", "The remaining notes are on the crystal's structure and ground state.", "The gap of a halide in r²SCAN is typically 25 to 35% too narrow, by our tests.", "With spin–orbit coupling a gap in r²SCAN is usually too narrow, so it needn't be nearer the real one than the gap without."], "structure": {"cell": {"a": 6.876, "b": 11.097, "c": 8.507}, "sites": [["Tl", "4a", 0, 0, 0], ["Ca", "4c", 0, 0.3101, 0.25], ["Hf", "4c", 0, 0.6952, 0.25], ["F", "4c", 0, 0.5126, 0.25], ["F", "8f", 0, 0.2955, 0.5142], ["F", "8g", 0.1751, 0.8499, 0.25], ["F", "8g", 0.2078, 0.1435, 0.25]], "relaxed_in": "r²SCAN", "starting_structure": "a calculated one from the Materials Project"}, "values": {"filled_shells": {"Tl 6s": {"electrons_per_atom": 1.9, "centre_eV": -1.23, "lower_mark_eV": -3.7, "upper_mark_eV": -0.1}, "Tl 6p": {"electrons_per_atom": 0.3, "centre_eV": -2.47, "lower_mark_eV": -3.7, "upper_mark_eV": -1.4}, "Hf 5d": {"electrons_per_atom": 1.4, "centre_eV": -3.45, "lower_mark_eV": -4.1, "upper_mark_eV": -2.6}, "F 2p": {"electrons_per_atom": 5.6, "centre_eV": -2.3, "lower_mark_eV": -3.7, "upper_mark_eV": -1.1}}, "shares_within_0.3_eV_of_the_valence_band_top_percent": {"Tl 6s": 53, "F 2p": 44, "the rest": 1}, "shares_within_0.3_eV_of_the_conduction_band_bottom_percent": {"Tl 6p": 79, "F 2p": 3, "Hf 5d": 2, "Ca 3d": 2, "the rest": 15}, "shares_of_the_highest_filled_state_percent": {"Tl 6s": 59, "F 2p": 40}, "shares_of_the_lowest_empty_state_percent": {"Tl 6p": 78, "F 2p": 3, "Ca 3d": 2, "Hf 5d": 1, "the rest": 16}}, "ground_state": {"method": "r²SCAN", "program": "our DFT code", "energy_above_hull_meV_per_atom": 0, "magnetic_order": "none"}, "run_times": {"this_property": ["Our DFT code, r²SCAN single point with density of states, 2 runs (20 atoms, 75 k-points, 700-point k-mesh for the density of states): 33 to 46 s each on 16 vCPUs (Intel Xeon).", "Of these, the runs added for the analysis of the shells (methods run: r²SCAN) used 12 vCPU-minutes.", "Of these, the runs added for the analysis of the band edges (methods run: r²SCAN) used 8.8 vCPU-minutes.", "A calculation may also rest on runs that weren't added for it."]}}